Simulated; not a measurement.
{"formula": "CuAsS", "space_group": "Pnma", "property": "lattice thermal conductivity", "of": {"temperature_K": 300}, "method": {"name": "the phonons' Boltzmann equation with three-phonon, four-phonon and isotope scattering but none by electrons, and wave-like tunnelling between branches, on forces from r²SCAN", "program": "The DFT code, phono3py 4.13 and FourPhonon 1.3, with our own scripts for the force constants", "known_error": "In our test of r²SCAN near 300 K on 44 crystals that are bonded in three dimensions, it lay typically 13% above single crystals' measured values and 50% above polycrystals', and one in ten was off by a factor of 2. None of those was a metal or a magnet, or held hydrogen."}, "notes": ["The conductivity is a mean over directions, for the perfect lattice as it is at 0 K, whether or not that survives to this temperature.", "The force constants were fitted to the forces in 118 randomly displaced supercells, without the long-range forces of Born charges, which need a gap.", "In r²SCAN the crystal has no gap, or one of under 0.1 eV. Heat that electrons carry, which is most of a good metal's, is left out, and so is their scattering of phonons. In our test, InAs, InSb and black phosphorus, whose calculated gaps are under 0.1 eV, came within 13% of their measured conductivities. Cu, TiC and θ-TaN came within 15% of the lattice's part in published calculations that have that scattering, but W was 4 times as high. Al was about 2 to 3.5 times as high as published even without it. TiN, HfN, TaC and NbC, which were checked for their high values, were 4 to 9 times as high as published lattice parts.", "The strongest bonds set the cubic forces' share, which says little of a loosely held atom.", "The carriers' medians are weighted by the heat that each mode carries, and that of the free path needn't be the product of the other two. These medians follow whichever modes still carry the heat, so more scattering can raise them.", "Branches are counted from the lowest at each wavevector.", "The phonons' mesh has 675 wavevectors, and a listed mode's share of the heat is that of all its equivalent wavevectors together. The modes nearest Γ also stand for the longer waves that the mesh misses, so their shares, and those of the lowest frequencies, depend on the mesh.", "Tunnelling between branches is in the conductivity, and is left out of the shares of the heat and of the medians. Tunnelling isn't calculated again for any figure in grains, with one isotope or without four-phonon scattering.", "The grains' walls are taken to scatter every phonon.", "The heat capacity and the diffusivity too are the vibrations' alone.", "The supercells' electrons are smeared by 0.2 eV, which weakens any anomaly that comes from the Fermi surface.", "Wavevectors q are in the reciprocal axes of the conventional cell.", "The remaining notes are on the crystal's structure and ground state.", "r²SCAN puts Cu's and Ag's filled d levels too high, so such a compound's gap is typically 0.6 to 1.1 eV too narrow, and can close."], "structure": {"cell": {"a": 11.34, "b": 3.77, "c": 5.41}, "sites": [["Cu", "4c", 0.1741, 0.25, 0.0672], ["As", "4c", 0.0134, 0.25, 0.3487], ["S", "4c", 0.3318, 0.25, 0.3273]], "relaxed_in": "r²SCAN", "starting_structure": "a measured one from the Crystallography Open Database"}, "values": {"conductivity_W_per_m_K": 8.5, "conductivity_by_axis_W_per_m_K": {"a": 7.8, "b": 9.7, "c": 8.1}, "isotopically_pure_conductivity_W_per_m_K": 8.6, "conductivity_in_100_nm_grains_W_per_m_K": 3.9, "lattice_thermal_diffusivity_mm2_per_s": 4.3, "isochoric_heat_capacity_MJ_per_m3_K": 1.98, "heat_carriers": {"median_free_path_nm": 150, "median_speed_km_per_s": 2.4, "median_lifetime_ps": 51, "percent_of_heat_capacity_that_carries_half_the_heat": 0.53}, "frequency_below_which_heat_is_carried_cm-1": {"50%": 38, "90%": 86}, "percent_of_heat_by_frequency_cm-1": {"0 to 20": 10, "20 to 40": 43, "40 to 60": 24, "60 to 80": 11, "80 to 100": 5, "100 to 120": 3, "over 120": 4}, "percent_of_heat_by_branch": {"1": 28, "2": 27, "3": 21, "4": 7, "5": 2, "6": 2, "7 to 36": 13}, "modes_that_carry_the_most_heat": [{"branch": 3, "at": "q = (0, 1/15, 0)", "equivalent_wavevectors": 2, "frequency_cm-1": 29, "speed_km_per_s": 4.8, "lifetime_ps": 160, "percent_of_heat": 4.0}, {"branch": 3, "at": "q = (1/5, 0, 0)", "equivalent_wavevectors": 2, "frequency_cm-1": 32, "speed_km_per_s": 5.2, "lifetime_ps": 110, "percent_of_heat": 3.1}, {"branch": 3, "at": "q = (1/5, 1/15, 0)", "equivalent_wavevectors": 4, "frequency_cm-1": 38, "speed_km_per_s": 4.4, "lifetime_ps": 73, "percent_of_heat": 2.8}, {"branch": 3, "at": "q = (0, 0, 1/9)", "equivalent_wavevectors": 2, "frequency_cm-1": 32, "speed_km_per_s": 4.5, "lifetime_ps": 100, "percent_of_heat": 2.7}, {"branch": 2, "at": "q = (1/5, 0, 1/9)", "equivalent_wavevectors": 4, "frequency_cm-1": 23, "speed_km_per_s": 2.5, "lifetime_ps": 210, "percent_of_heat": 2.6}, {"branch": 2, "at": "q = (1/5, 1/15, 1/9)", "equivalent_wavevectors": 8, "frequency_cm-1": 32, "speed_km_per_s": 2.9, "lifetime_ps": 76, "percent_of_heat": 2.3}, {"branch": 1, "at": "q = (1/5, 1/15, 1/9)", "equivalent_wavevectors": 8, "frequency_cm-1": 22, "speed_km_per_s": 2.1, "lifetime_ps": 140, "percent_of_heat": 2.3}, {"branch": 2, "at": "q = (0, 1/15, 0)", "equivalent_wavevectors": 2, "frequency_cm-1": 18, "speed_km_per_s": 2.9, "lifetime_ps": 240, "percent_of_heat": 2.3}], "heat_capacity_weighted_anharmonic_linewidth_percent_of_frequency": 2.2, "cubic_forces_at_classical_thermal_displacements_percent_of_harmonic": 21, "four_phonon_percent_of_heat_carrying_phonons_scattering": 11, "tunnelling_percent_of_conductivity": 1}, "ground_state": {"method": "r²SCAN", "program": "dft", "energy_above_hull_meV_per_atom": 0, "magnetic_order": "none"}, "notes_on_the_results": {"notes": ["The conductivity would be 13% higher without four-phonon scattering, and unchanged in the relaxation-time approximation.", "Our own correction for the longest sound waves, which phono3py's mesh samples poorly, gives 16% of the conductivity.", "A separate calculation of its harmonic spectrum, by frozen waves, found no imaginary mode at its own wavevectors."]}, "run_times": {"this_property": ["Drawing of randomly displaced supercells: 2 s on 4 vCPUs (AMD EPYC).", "r²SCAN single point, 122 runs: from 15 s (36 atoms, 24 k-points) to 88 s (60 atoms, 36 k-points) on 16 vCPUs, summing to 68 min.", "phono3py and FourPhonon, phonon Boltzmann transport with three-phonon scattering and randomly sampled four-phonon processes, after a fit of force constants to given forces (12 atoms, 675 three-phonon q-points): 3.8 min on 16 vCPUs (AMD EPYC).", "Together these used 19 vCPU-hours."]}}